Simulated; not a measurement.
{"formula": "TiVZn4", "space_group": "P4/mmm", "property": "magnetic ground state among collinear orders", "method": {"name": "r²SCAN", "program": "dft", "known_error": "On metals of V to Ni other than oxides and halides in our tests, it told rightly whether a magnet has a net moment or is an antiferromagnet in 82 of 96, made strong magnets' net moments 14% too large on average, and gave moments to 13 of 22 that have no magnetic order. Its competing phases and elements may have used any of our builds. Put on one zero, their energies agreed within 0.13 meV per atom in nine of ten, but about one magnetic run in fifty ended in another state."}, "notes": ["The moments are spins alone, and a site's is that within a sphere whose radius is about 0.4 of its atom's shortest bond.", "The polarisation is averaged over about 0.1 eV.", "Moments that are too large can reverse the polarisation's sign, as they do in iron.", "r²SCAN can give a metal moments that are too large, or that the real one lacks, and can choose the wrong order."], "caution": "Some of these results are doubtful; see the notes after them.", "values": {"magnetic_order": "ferrimagnetic", "kind_of_order_is_decided_in_this_method": true, "net_moment_μB_per_formula_unit": 0.0, "site_moments_μB": {"Ti": [0.73, -0.73], "V": [1.07, -1.07]}, "spin_polarisation_at_fermi_level_percent": 0, "list_of_orders": [{"order": "the ground state's order (spins opposed in 1/4 of the Ti–Ti pairs at 2.76 Å and half of the V–V pairs at 2.76 Å)", "energy_meV_per_magnetic_atom": -14.5}, {"order": "another order (no moment on V)", "energy_meV_per_magnetic_atom": -0.9}, {"order": "parallel spins (0.1 μB on V)", "energy_meV_per_magnetic_atom": 0}]}, "structure": {"cell": {"a": 2.747, "c": 11.292}, "sites": [["Ti", "1a", 0, 0, 0], ["V", "1d", 0.5, 0.5, 0.5], ["Zn", "2g", 0, 0, 0.335], ["Zn", "2h", 0.5, 0.5, 0.1749]], "relaxed_in": "r²SCAN", "starting_structure": "a calculated one from the Alexandria database"}, "ground_state": {"method": "r²SCAN", "program": "dft", "energy_above_hull_meV_per_atom": 64}, "notes_on_the_results": {"notes": ["By their coarse meshes of k-points, the list's energies can be several meV off.", "Its opposed Ti and V moments are equal, as in an antiferromagnet, and it counts as ferrimagnetic only because the cell that was calculated lacks the symmetry that relates their sites in the structure that is given. Spins are opposed in 1/4 of the Ti–Ti pairs at 2.75 Å and in half of the V–V pairs at 2.75 Å.", "This is the lowest state found from ten collinear starts. The list's distances and energies, per Ti or V atom, are from rougher runs with fewer k-points, on the structure relaxed from parallel spins. With the two compared states relaxed and with the full k-points, this state lies 16.5 meV per Ti or V atom below parallel spins. The list leaves out further states, from +9.9 up.", "In its magnetic order, a distortion shifts atoms by up to 0.02 Å, which is averaged out in the structure that is given."]}}